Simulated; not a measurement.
{"series": "A free film of a compound in the phase α (corundum, R-3c) with (11-20) faces, 3 layers of cations thick, at its crystal's own lattice, bare", "what_changes": "the compound", "about": "These values are gathered from the members' own records, and the series may have further members that aren't given here. A pair of members is compared in the methods that have both. The methods disagree on it if two put it in opposite orders, each by more than any stated margin, and it's otherwise too close to tell if one is within that margin. Signs are counted likewise. A percentage is null where the mean size is within the margin. Agreement between methods doesn't show that they're right.", "quantities": [{"quantity": "the mean surface energy of its two faces, in J/m²", "methods_and_checks": ["Single points, in VASP unless another code is named, on r²SCAN+rVV10 structures that the learned potential PET-MAD searched, at 0 K with static nuclei. One-shot HSE06 is HSE06's energy and levels on r²SCAN+rVV10's orbitals, without self-consistency. r²SCAN+rVV10's bare surface energies, as means over Wulff shapes, against 17 measured on oxides, nearly all by calorimetry on powders: 28% off on average (our mark is 25%), and 7 are too large in size; the changes between them are 79% off (mark 50%), and 37 of 49 go the right way. This missed our marks. The measurements disagree too: monoclinic ZrO2 has 3.45 J/m² by its heat of solution (Radha et al., 2009), and 1.93 by that of adsorbing water (Drazin and Castro, 2015). r²SCAN+rVV10's shifts of the outer atoms, against 18 from diffraction on TiO2, Al2O3, MgO and ZnO: 64% off on average (our mark is 40%), and 12 are too large in size; 16 of 18 have the right sign. This missed our marks. A search with twice the effort, from another seed, found a lower form, by over 0.02 J/m², in 0 of 40 bare films that keep their phase. The largest gain was 0.00 J/m², or 0% of their mean surface energy. The records give the forms so found, but a film with no such start may have missed as much."], "members": [{"member": "Al2O3", "note": "A film that we count as having left this phase is 0.13 J/m² lower in r²SCAN+rVV10. Any faces with which it leaves its phase are passed over, so its faces needn't be those that it has at other thicknesses.", "r²SCAN+rVV10": 2.491, "r²SCAN": 2.257, "PBEsol": 2.125, "LDA": 2.371, "one-shot HSE06": 2.093, "HSE06": 2.088}, {"member": "Ga2O3", "note": "A film that we count as having left this phase is 0.19 J/m² lower in r²SCAN+rVV10. Any faces with which it leaves its phase are passed over, so its faces needn't be those that it has at other thicknesses.", "r²SCAN+rVV10": 1.93, "r²SCAN": 1.674, "PBEsol": 1.507, "LDA": 1.778, "one-shot HSE06": 1.502, "HSE06": 1.496}], "agreement": {"margin": 0.02, "all methods": {"on_each_member's_sign": {"agree": 2, "disagree": 0}, "on_each_pair's_order": {"agree": 1, "disagree": 0}}, "r²SCAN against r²SCAN+rVV10": {"on_each_member's_sign": {"agree": 2, "disagree": 0}, "on_each_pair's_order": {"agree": 1, "disagree": 0}, "mean_difference": -0.245, "mean_absolute_difference_as_percent_of_the_mean_size": 11.1, "mean_absolute_difference_in_changes_between_members_as_percent_of_their_mean_size": 3.9}, "PBEsol against r²SCAN+rVV10": {"on_each_member's_sign": {"agree": 2, "disagree": 0}, "on_each_pair's_order": {"agree": 1, "disagree": 0}, "mean_difference": -0.395, "mean_absolute_difference_as_percent_of_the_mean_size": 17.8, "mean_absolute_difference_in_changes_between_members_as_percent_of_their_mean_size": 10.2}, "LDA against r²SCAN+rVV10": {"on_each_member's_sign": {"agree": 2, "disagree": 0}, "on_each_pair's_order": {"agree": 1, "disagree": 0}, "mean_difference": -0.136, "mean_absolute_difference_as_percent_of_the_mean_size": 6.2, "mean_absolute_difference_in_changes_between_members_as_percent_of_their_mean_size": 5.7}, "one-shot HSE06 against r²SCAN+rVV10": {"on_each_member's_sign": {"agree": 2, "disagree": 0}, "on_each_pair's_order": {"agree": 1, "disagree": 0}, "mean_difference": -0.413, "mean_absolute_difference_as_percent_of_the_mean_size": 18.7, "mean_absolute_difference_in_changes_between_members_as_percent_of_their_mean_size": 5.3}, "HSE06 against r²SCAN+rVV10": {"on_each_member's_sign": {"agree": 2, "disagree": 0}, "on_each_pair's_order": {"agree": 1, "disagree": 0}, "mean_difference": -0.418, "mean_absolute_difference_as_percent_of_the_mean_size": 18.9, "mean_absolute_difference_in_changes_between_members_as_percent_of_their_mean_size": 5.5}}}, {"quantity": "the film's energy over the compound's usual crystal, in meV per cation", "methods_and_checks": ["Single points, in VASP unless another code is named, on r²SCAN+rVV10 structures that the learned potential PET-MAD searched, at 0 K with static nuclei. One-shot HSE06 is HSE06's energy and levels on r²SCAN+rVV10's orbitals, without self-consistency. r²SCAN+rVV10's bare surface energies, as means over Wulff shapes, against 17 measured on oxides, nearly all by calorimetry on powders: 28% off on average (our mark is 25%), and 7 are too large in size; the changes between them are 79% off (mark 50%), and 37 of 49 go the right way. This missed our marks. The measurements disagree too: monoclinic ZrO2 has 3.45 J/m² by its heat of solution (Radha et al., 2009), and 1.93 by that of adsorbing water (Drazin and Castro, 2015). r²SCAN+rVV10's shifts of the outer atoms, against 18 from diffraction on TiO2, Al2O3, MgO and ZnO: 64% off on average (our mark is 40%), and 12 are too large in size; 16 of 18 have the right sign. This missed our marks. A search with twice the effort, from another seed, found a lower form, by over 0.02 J/m², in 0 of 40 bare films that keep their phase. The largest gain was 0.00 J/m², or 0% of their mean surface energy. The records give the forms so found, but a film with no such start may have missed as much."], "members": [{"member": "Al2O3", "note": "A film that we count as having left this phase is 0.13 J/m² lower in r²SCAN+rVV10. Any faces with which it leaves its phase are passed over, so its faces needn't be those that it has at other thicknesses.", "r²SCAN+rVV10": 921.3, "r²SCAN": 834.6, "PBEsol": 785.8, "LDA": 876.9, "one-shot HSE06": 774.0, "HSE06": 772.0}, {"member": "Ga2O3", "note": "A film that we count as having left this phase is 0.19 J/m² lower in r²SCAN+rVV10. Any faces with which it leaves its phase are passed over, so its faces needn't be those that it has at other thicknesses.", "r²SCAN+rVV10": 776.1, "r²SCAN": 702.6, "PBEsol": 631.8, "LDA": 710.1, "one-shot HSE06": 677.6, "HSE06": 675.7}], "agreement": {"margin": 3.0, "all methods": {"on_each_member's_sign": {"agree": 2, "disagree": 0}, "on_each_pair's_order": {"agree": 1, "disagree": 0}}, "r²SCAN against r²SCAN+rVV10": {"on_each_member's_sign": {"agree": 2, "disagree": 0}, "on_each_pair's_order": {"agree": 1, "disagree": 0}, "mean_difference": -80.1, "mean_absolute_difference_as_percent_of_the_mean_size": 9.4, "mean_absolute_difference_in_changes_between_members_as_percent_of_their_mean_size": 9.1}, "PBEsol against r²SCAN+rVV10": {"on_each_member's_sign": {"agree": 2, "disagree": 0}, "on_each_pair's_order": {"agree": 1, "disagree": 0}, "mean_difference": -140.0, "mean_absolute_difference_as_percent_of_the_mean_size": 16.5, "mean_absolute_difference_in_changes_between_members_as_percent_of_their_mean_size": 6.1}, "LDA against r²SCAN+rVV10": {"on_each_member's_sign": {"agree": 2, "disagree": 0}, "on_each_pair's_order": {"agree": 1, "disagree": 0}, "mean_difference": -55.2, "mean_absolute_difference_as_percent_of_the_mean_size": 6.5, "mean_absolute_difference_in_changes_between_members_as_percent_of_their_mean_size": 14.9}, "one-shot HSE06 against r²SCAN+rVV10": {"on_each_member's_sign": {"agree": 2, "disagree": 0}, "on_each_pair's_order": {"agree": 1, "disagree": 0}, "mean_difference": -123.0, "mean_absolute_difference_as_percent_of_the_mean_size": 14.5, "mean_absolute_difference_in_changes_between_members_as_percent_of_their_mean_size": 33.6}, "HSE06 against r²SCAN+rVV10": {"on_each_member's_sign": {"agree": 2, "disagree": 0}, "on_each_pair's_order": {"agree": 1, "disagree": 0}, "mean_difference": -125.0, "mean_absolute_difference_as_percent_of_the_mean_size": 14.7, "mean_absolute_difference_in_changes_between_members_as_percent_of_their_mean_size": 33.7}}}, {"quantity": "the film's gap, in eV", "methods_and_checks": ["Single points, in VASP unless another code is named, on r²SCAN+rVV10 structures that the learned potential PET-MAD searched, at 0 K with static nuclei. One-shot HSE06 is HSE06's energy and levels on r²SCAN+rVV10's orbitals, without self-consistency. The crystals' ionisation energies in HSE06, one-shot or self-consistent, against 9 from photoemission on oxides and GaN: 7% off on average (our mark is 10%), and 3 are too large in size; the changes between them are 71% off (mark 50%), and 24 of 27 go the right way. This missed our marks. A search with twice the effort, from another seed, found a lower form, by over 0.02 J/m², in 0 of 40 bare films that keep their phase. The largest gain was 0.00 J/m², or 0% of their mean surface energy. The records give the forms so found, but a film with no such start may have missed as much. One-shot gaps are wider than self-consistent ones by 10% in TiO2, 32% in CeO2, and within 5% of them in our other compounds that had both."], "members": [{"member": "Al2O3", "note": "A film that we count as having left this phase is 0.13 J/m² lower in r²SCAN+rVV10. Any faces with which it leaves its phase are passed over, so its faces needn't be those that it has at other thicknesses.", "r²SCAN+rVV10": 3.91, "one-shot HSE06": 4.94, "HSE06": 4.96}, {"member": "Ga2O3", "note": "A film that we count as having left this phase is 0.19 J/m² lower in r²SCAN+rVV10. Any faces with which it leaves its phase are passed over, so its faces needn't be those that it has at other thicknesses.", "r²SCAN+rVV10": 2.12, "one-shot HSE06": 3.25, "HSE06": 3.25}], "agreement": {"margin": 0.05, "all methods": {"on_each_member's_sign": {"agree": 2, "disagree": 0}, "on_each_pair's_order": {"agree": 1, "disagree": 0}}, "one-shot HSE06 against r²SCAN+rVV10": {"on_each_member's_sign": {"agree": 2, "disagree": 0}, "on_each_pair's_order": {"agree": 1, "disagree": 0}, "mean_difference": 1.08, "mean_absolute_difference_as_percent_of_the_mean_size": 35.8, "mean_absolute_difference_in_changes_between_members_as_percent_of_their_mean_size": 5.6}, "HSE06 against r²SCAN+rVV10": {"on_each_member's_sign": {"agree": 2, "disagree": 0}, "on_each_pair's_order": {"agree": 1, "disagree": 0}, "mean_difference": 1.09, "mean_absolute_difference_as_percent_of_the_mean_size": 36.2, "mean_absolute_difference_in_changes_between_members_as_percent_of_their_mean_size": 4.5}}}, {"quantity": "the crystal's ionisation energy through the film's faces, as their mean, in eV", "methods_and_checks": ["Single points, in VASP unless another code is named, on r²SCAN+rVV10 structures that the learned potential PET-MAD searched, at 0 K with static nuclei. One-shot HSE06 is HSE06's energy and levels on r²SCAN+rVV10's orbitals, without self-consistency. The crystals' ionisation energies in HSE06, one-shot or self-consistent, against 9 from photoemission on oxides and GaN: 7% off on average (our mark is 10%), and 3 are too large in size; the changes between them are 71% off (mark 50%), and 24 of 27 go the right way. This missed our marks. A search with twice the effort, from another seed, found a lower form, by over 0.02 J/m², in 0 of 40 bare films that keep their phase. The largest gain was 0.00 J/m², or 0% of their mean surface energy. The records give the forms so found, but a film with no such start may have missed as much. One-shot gaps are wider than self-consistent ones by 10% in TiO2, 32% in CeO2, and within 5% of them in our other compounds that had both."], "members": [{"member": "Al2O3", "note": "A film that we count as having left this phase is 0.13 J/m² lower in r²SCAN+rVV10. Any faces with which it leaves its phase are passed over, so its faces needn't be those that it has at other thicknesses.", "r²SCAN+rVV10": 8.93, "one-shot HSE06": 9.74, "HSE06": 9.64}, {"member": "Ga2O3", "note": "A film that we count as having left this phase is 0.19 J/m² lower in r²SCAN+rVV10. Any faces with which it leaves its phase are passed over, so its faces needn't be those that it has at other thicknesses.", "r²SCAN+rVV10": 8.67, "one-shot HSE06": 9.45, "HSE06": 9.38}], "agreement": {"margin": 0.05, "all methods": {"on_each_member's_sign": {"agree": 2, "disagree": 0}, "on_each_pair's_order": {"agree": 1, "disagree": 0}}, "one-shot HSE06 against r²SCAN+rVV10": {"on_each_member's_sign": {"agree": 2, "disagree": 0}, "on_each_pair's_order": {"agree": 1, "disagree": 0}, "mean_difference": 0.795, "mean_absolute_difference_as_percent_of_the_mean_size": 9.0, "mean_absolute_difference_in_changes_between_members_as_percent_of_their_mean_size": 11.5}, "HSE06 against r²SCAN+rVV10": {"on_each_member's_sign": {"agree": 2, "disagree": 0}, "on_each_pair's_order": {"agree": 1, "disagree": 0}, "mean_difference": 0.71, "mean_absolute_difference_as_percent_of_the_mean_size": 8.1, "mean_absolute_difference_in_changes_between_members_as_percent_of_their_mean_size": 0.0}}}, {"quantity": "the mean surface stress, in N/m", "methods_and_checks": ["Single points, in VASP unless another code is named, on r²SCAN+rVV10 structures that the learned potential PET-MAD searched, at 0 K with static nuclei. One-shot HSE06 is HSE06's energy and levels on r²SCAN+rVV10's orbitals, without self-consistency. It hasn't been checked against measurements. A search with twice the effort, from another seed, found a lower form, by over 0.02 J/m², in 0 of 40 bare films that keep their phase. The largest gain was 0.00 J/m², or 0% of their mean surface energy. The records give the forms so found, but a film with no such start may have missed as much."], "members": [{"member": "Al2O3", "note": "A film that we count as having left this phase is 0.13 J/m² lower in r²SCAN+rVV10. Any faces with which it leaves its phase are passed over, so its faces needn't be those that it has at other thicknesses.", "r²SCAN+rVV10": 1.78}, {"member": "Ga2O3", "note": "A film that we count as having left this phase is 0.19 J/m² lower in r²SCAN+rVV10. Any faces with which it leaves its phase are passed over, so its faces needn't be those that it has at other thicknesses.", "r²SCAN+rVV10": 1.85}]}]}